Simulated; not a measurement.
{"formula": "SrPd9Ge3", "space_group": "C2/m", "property": "orbital make-up of the electronic states", "method": {"name": "r²SCAN, with Löwdin's projections of the states", "program": "our DFT code", "known_error": "In our tests on 61 crystals, our DFT code and VASP agreed within 0.05 eV on a centre and 1 point on a share nine times in ten, but another choice of orbitals often changes a share by 10 to 60% of itself, and typically moves a centre by 0.1 eV, or by 0.3 for an early metal's d and 0.7 for a metal's p."}, "notes": ["Our DFT code projects the states on free atoms' orbitals, made orthogonal by Löwdin's method, and our own script averages over energy, so counts and shares are approximate.", "A shell's centre is the mean energy of the middle 80% of its filled states, over all its element's atoms, and its marks are the means around their 10% and 90% points. Its count includes its share of the bonds, so a formally empty shell has one too.", "Energies are from the Fermi level, and states are counted down to −12 eV, or −17 for Ge 4s and Ge 4p. A shell may have gaps between its marks, so its centre is a mean and needn't be a level. Weight in a distant band can pull a mark far out, and the centre too.", "Densities of states are of both spins, and are converged to about 5%, except beside narrow peaks and in dips. Those at the Fermi level are averaged over about 0.1 eV, so beside a steep edge they take in its tail.", "The rest of the states lies in shells that aren't named, such as most elements' outer s, or in no orbital, as between the atoms. Most metals' empty p shells aren't projected on, so their neighbours' counts and shares take in part of that weight.", "The empty d shell of Sr is projected on for the shares, and not for the counts.", "The d shell of Sr is wide enough to take in part of the neighbours' states, so its weight at the Fermi level can be too high."], "structure": {"cell": {"a": 5.304, "b": 13.135, "c": 6.481, "beta": 109.15}, "sites": [["Sr", "2a", 0, 0, 0], ["Pd", "2c", 0, 0, 0.5], ["Pd", "8j", 0.0848, 0.3873, 0.2278], ["Pd", "8j", 0.1273, 0.1814, 0.3287], ["Ge", "2d", 0, 0.5, 0.5], ["Ge", "4e", 0.25, 0.25, 0]], "relaxed_in": "r²SCAN", "starting_structure": "a calculated one from the Alexandria database"}, "values": {"filled_shells": {"Pd 4d": {"electrons_per_atom": 9.4, "centre_eV": -2.93, "lower_mark_eV": -4.8, "upper_mark_eV": -1.2}, "Ge 4s": {"electrons_per_atom": 1.4, "centre_eV": -9.46, "lower_mark_eV": -11.8, "upper_mark_eV": -2.8}, "Ge 4p": {"electrons_per_atom": 2.7, "centre_eV": -4.37, "lower_mark_eV": -7.1, "upper_mark_eV": -0.9}}, "states_at_the_fermi_level_per_eV_per_atom": 0.45, "mean_states_per_eV_per_atom_in_ranges_from_the_fermi_level": {"−1.5 to 0 eV": 0.8, "−0.3 to 0 eV": 0.38, "0 to 0.3 eV": 0.48, "0 to 1.5 eV": 0.38}, "shares_at_the_fermi_level_percent": {"Pd 4d": 51, "Ge 4p": 27, "Sr 4d": 4, "Ge 4s": 2, "the rest": 15}, "states_at_the_fermi_level_per_eV_per_atom_of_its_element": {"Sr 4d": 0.25, "Pd 4d": 0.34, "Ge 4s": 0.042, "Ge 4p": 0.53}}, "ground_state": {"method": "r²SCAN", "program": "our DFT code", "energy_above_hull_meV_per_atom": 88, "magnetic_order": "none"}, "notes_on_the_results": {"notes": ["Within 1.5 eV of the Fermi level the density of states, per eV and atom and averaged over about 0.1 eV, is highest (1.50) at the lower end of that range. Within 1.5 eV of the Fermi level it is lowest (0.27) at +0.65 eV."]}, "run_times": {"this_property": ["Our DFT code, r²SCAN single point with density of states, 2 runs (13 atoms, 384 k-points, 2,156-point k-mesh for the density of states): 59 s to 3.0 min each on 16 vCPUs.", "Of these, the runs added for the analysis of the shells (methods run: r²SCAN) used 16 vCPU-minutes.", "Of these, the runs added for the analysis of the Fermi level (methods run: r²SCAN) used 48 vCPU-minutes.", "A calculation may also rest on runs that weren't added for it."]}}